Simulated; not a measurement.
{"formula": "Mg2Co5GaB2", "space_group": "P4/mbm", "property": "Bader charges", "method": {"name": "r²SCAN, with Bader's analysis of the density", "program": "our DFT code", "known_error": "In our tests on over 100 crystals, our DFT code's and VASP's mean charges of an element differed by 0.01 e in the median, and by about 0.3 e at most, in perchlorates, where our DFT code's match a calculation with all the electrons."}, "notes": ["Sites are numbered by element in the order of the structure's list, and are given only where an element's atoms differ by 0.05 e or more.", "A Bader charge is not an oxidation state: in a salt it's usually smaller, and in an alloy it also counts how the atoms share the space.", "Our own script averages the atoms' charges, and gives any maximum of the density on a bond between two like atoms of a non-metal or metalloid to those atoms.", "Electrons between the atoms, as in an electride, count as an atom's unless the density has a maximum there.", "The remaining notes are on the crystal's structure and ground state.", "r²SCAN puts the magnetic metals Cr, Fe and Co too low in energy beside many of their compounds, so one that has been made can seem unstable, most of all where that element is among its competing phases."], "structure": {"cell": {"a": 8.737, "c": 2.762}, "sites": [["Mg", "4g", 0.1765, 0.6765, 0], ["Co", "2c", 0, 0.5, 0.5], ["Co", "8j", 0.0691, 0.2207, 0.5], ["Ga", "2a", 0, 0, 0], ["B", "4g", 0.3774, 0.8774, 0]], "relaxed_in": "r²SCAN", "starting_structure": "a calculated one from the Alexandria database"}, "values": {"mean_charges_e": {"Mg": 1.61, "Co": -0.46, "Ga": 0.05, "B": -0.49}, "charges_of_unlike_sites_e": {"Co1": -0.39, "Co2": -0.48}, "mean_basin_volumes_Å3": {"Mg": 4.9, "Co": 13.3, "Ga": 12.8, "B": 8.2}}, "ground_state": {"method": "r²SCAN", "program": "our DFT code", "energy_above_hull_meV_per_atom": 16, "magnetic_order": "none"}, "run_times": {"this_property": ["Our DFT code, r²SCAN single point with Bader charges (20 atoms, 384 k-points): 83 s on 4 vCPUs (Intel Xeon)."]}}